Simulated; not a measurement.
{"formula": "Ce2Te4O11", "space_group": "C2/c", "property": "refractive index and optical absorption", "method": {"name": "r²SCAN+U by independent particles, moved to HSE06's gap, without excitons, local fields, phonons or spin–orbit coupling", "program": "dft", "known_error": "We have no test on magnets, and in our tests on 54 other crystals with direct gaps over 1.2 eV, it missed the refractive index measured below the gap by 3% on average."}, "notes": ["Spin–orbit coupling, which is left out, splits a partly filled f shell, and may change the gap and this spectrum markedly.", "The onsets share the error of HSE06's gap. We have no test on such magnets, and in our tests on 44 magnetic insulators of 3d metals HSE06 missed the measured gap by 0.7 eV on average.", "Coordinates of k are in the reciprocal axes of the conventional cell.", "The remaining notes are on the crystal's structure and ground state.", "In our tests on UO₂, CeO₂ and CeF₃, the gap in r²SCAN+U was about 1 to 3 eV too narrow (against the measured gaps in Chen and Kaltsoyannis, J. Phys. Chem. C 126, 11426, 2022; Lukens et al., Chemical Science, 2023; and Itoh et al., Journal of Luminescence, 2009).", "r²SCAN+U can choose the wrong magnetic order, or give one to a crystal that really has none."], "caution": "The crystal's structure or ground state is in some doubt; see the notes after the results.", "structure": {"cell": {"a": 12.784, "b": 5.29, "c": 16.475, "beta": 105.34}, "sites": [["Ce", "8f", 0.1182, 0.2467, 0.0376], ["Te", "8f", 0.1186, 0.2267, 0.7014], ["Te", "8f", 0.1315, 0.2194, 0.3724], ["O", "4e", 0, 0.6522, 0.25], ["O", "8f", 0.0262, 0.0932, 0.6018], ["O", "8f", 0.0751, 0.3773, 0.4536], ["O", "8f", 0.1437, 0.4494, 0.1705], ["O", "8f", 0.2058, 0.042, 0.9414], ["O", "8f", 0.2517, 0.4268, 0.3722]], "relaxed_in": "r²SCAN+U (U = 1 eV on Ce)", "starting_structure": "a measured one from the Crystallography Open Database"}, "values": {"refractive_index_at_long_wavelengths": 2.01, "electronic_permittivity": 4.04, "refractive_index_at_589_nm": 2.06, "refractive_index_at_589_nm_by_polarisation": {"at 46° from c": 1.94, "along b": 2.07, "at 31° from a": 2.15}, "birefringence_at_long_wavelengths": 0.197, "birefringence_at_589_nm": 0.214, "abbe_number": 30, "onset_of_direct_absorption_at_1_per_μm_eV": 3.15, "onset_above_band_gap_eV": 0.12, "onset_of_direct_absorption_at_10_per_μm_eV": 5.63, "direct_absorption_at_589_nm_per_μm": 0, "efficiency_of_an_ideal_solar_cell_0.5_μm_thick_by_direct_absorption_percent": 2.3}, "ground_state": {"method": "r²SCAN+U", "program": "dft", "energy_above_hull_meV_per_atom": 0, "magnetic_order": "ferromagnetic", "kind_of_order_is_decided_in_this_method": false}, "notes_on_the_results": {"notes": ["Every transition is moved up by 1.52 eV, which makes the least direct gap 3.07 eV, as in HSE06. The band gap in HSE06 is 3.03 eV, and without phonons nothing is absorbed between the two.", "The transition across r²SCAN+U's least direct gap, at a point near k = (1, 0.4, 0), is weak: its Kane energy 2|p|²/m is 0.01 eV, as a mean over polarisations. That is summed over the 4 transitions within about 0.03 eV of the lowest. The first transition at that point whose mean Kane energy is 1 eV or more lies 2.79 eV higher.", "Some polarisation reaches 1 per μm at 3.11 eV, and at 3.38 eV all of them do, a spread of 0.27 eV. The first polarisation lies perpendicular to the ab plane and the last nearly perpendicular to the bc plane, 81° apart. In between, the strongest absorption falls back to 1.3 per μm, at 3.38 eV.", "Up to 10 eV, the mean ε₂, smoothed by 0.1 eV, has a peak of 5.6 at 8.1 eV.", "Sunlight (AM1.5G) offers 1.7 mA/cm² above the band gap of 3.03 eV, of which a film 500 nm thick on a mirror, with no reflection at its front, absorbs 0.9. With only the radiative loss of a perfect absorber with that gap, a film's efficiency would be 2.3%.", "In a magnet one shift for all transitions is crude, and those within an ion's own shell, which colour many such crystals, are missing. Local fields, which are strong in a molecule or a molecular ion, would lower the index most along its bonds, and can halve the birefringence. If p, d or f levels of Te form a band edge, spin–orbit coupling mixes them, which can brighten a weak or forbidden transition, though not one that parity forbids, and can shrink the spread between polarisations. r²SCAN+U misplaces the f levels of Ce, so the transitions from or to them are unreliable.", "The remaining notes are on the crystal's structure and ground state.", "The magnetic order is undecided, since the lowest states are too close to rank with confidence."]}, "run_times": {"this_property": ["HSE06 single point with band energies (34 atoms, 15 k-points, bands at 7 k-points, spin-polarised): 26 min on 32 vCPUs (AMD EPYC).", "r²SCAN+U single point with independent-particle optics, 2 runs (34 atoms, 120 k-points, spin-polarised): 6.6 min (1 k-point for the optics, 98 empty bands) and 46 min (159 empty bands, k·p interpolation between the k-points) on 16 vCPUs (AMD EPYC).", "Together these used 28 vCPU-hours."]}}